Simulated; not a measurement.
{"formula": "Co5Rh", "space_group": "Cmmm", "property": "electric field gradients and quadrupole couplings", "method": {"name": "r²SCAN", "program": "dft", "known_error": "In our tests on 74 crystals, none a known magnet or with a U, 83 quadrupole couplings lay typically 10% from the measured ones, but small ones can be far off, and in four salts with nearly degenerate d orbitals Fe's Mössbauer splittings were mostly 1.6 to 3 times too large."}, "notes": ["The gradients are for atoms at rest. Vzz is the tensor's principal value of largest size. A coupling is the size of eQVzz/h, for the isotope's tabulated quadrupole moment Q (Stone, IAEA, INDC(NDS)-0833, 2021). A site's number counts its element's sites in the structure's order.", "The gradients are those of the magnetic state, whose order, uneven filling of the orbitals or slight distortion can give a site a gradient or an asymmetry that the structure's symmetry forbids. Where it makes a site's atoms differ, the largest is given. An NQR line leaves out the hyperfine field of that order, which would split it.", "The remaining notes are on the crystal's structure and ground state.", "r²SCAN puts the magnetic metals Cr, Fe and Co too low in energy beside many of their compounds, so one that has been made can seem unstable, most of all where that element is among its competing phases.", "r²SCAN can give a metal moments that are too large, or that the real one lacks, and can choose the wrong order."], "caution": "Some of these results are doubtful; see the notes after them.", "structure": {"cell": {"a": 3.591, "b": 10.781, "c": 3.567}, "sites": [["Co", "2a", 0, 0, 0], ["Co", "4i", 0, 0.3291, 0], ["Co", "4j", 0, 0.1701, 0.5], ["Rh", "2c", 0.5, 0, 0.5]], "relaxed_in": "r²SCAN", "starting_structure": "a calculated one from the Alexandria database"}, "values": {"sites": {"Co1": {"Vzz_1e21_V_per_m2": -0.21, "asymmetry": 0.99, "isotope": "59Co", "quadrupole_coupling_size_MHz": 2.13, "highest_NQR_line_MHz": 0.409}, "Co2": {"Vzz_1e21_V_per_m2": -0.17, "asymmetry": 0.85, "Vzz_axis": "along c", "isotope": "59Co", "quadrupole_coupling_size_MHz": 1.7, "highest_NQR_line_MHz": 0.337}, "Co3": {"Vzz_1e21_V_per_m2": -0.64, "asymmetry": 0.86, "Vzz_axis": "along b", "isotope": "59Co", "quadrupole_coupling_size_MHz": 6.52, "highest_NQR_line_MHz": 1.28}, "Rh": {"Vzz_1e21_V_per_m2": -1.06, "asymmetry": 0.5}}}, "ground_state": {"method": "r²SCAN", "program": "dft", "energy_above_hull_meV_per_atom": 17, "magnetic_order": "ferromagnetic"}, "notes_on_the_results": {"notes": ["At Co1, a coarser mesh of k-points changes the gradient by 15%.", "At Co2, a coarser mesh of k-points changes the gradient by 12%.", "By Löwdin's projections, Co1's d orbitals hold 7.67 electrons, and dxy + dx²−y² − (dxz + dyz)/2 − dz² is −0.09, with z along the axis of Vzz; Co2's d orbitals hold 7.72 electrons, and dxy + dx²−y² − (dxz + dyz)/2 − dz² is +0.02, with z along the axis of Vzz; Co3's d orbitals hold 7.72 electrons, and dxy + dx²−y² − (dxz + dyz)/2 − dz² is −0.01, with z along the axis of Vzz. These counts move charge from anions to cations, so they compare only between sites with like neighbours, and to about 0.03 electron. A positive imbalance makes Vzz more positive, but uneven p orbitals, which aren't counted, often outweigh it.", "At Rh, a coarser mesh of k-points may change the gradient by up to a quarter, or by 0.04 × 10²¹ V/m² where it is small.", "Where the asymmetry is near 1, Vzz's sign and axis say little.", "The remaining notes are on the crystal's structure and ground state.", "Another structure of this formula, one from Alexandria in space group Cm, lies 7 meV per atom below the crystal.", "The ground state leaves out spin–orbit coupling, which is strong on Rh, and can change or remove the moments, and with them the order and any gap."]}, "run_times": {"this_property": ["r²SCAN single point with electric field gradients, 2 runs (6 atoms, spin-polarised): 62 s (2,700 k-points) and 4.0 min (5,760 k-points) on 16 vCPUs (Intel Xeon).", "r²SCAN single point (6 atoms, 1,344 k-points, spin-polarised): 2.9 min on 4 vCPUs (Intel Xeon).", "Together these used 93 vCPU-minutes."]}}